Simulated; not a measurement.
{"material": "amorphous Zn₄₉In₃₅Ga₁₆ oxide", "nominal_atomic_percent": {"Ga": 7.1, "In": 15.52, "O": 55.65, "Zn": 21.73}, "how_its_cells_were_made": "The learned potential PET-MAD-S 1.6 cooled 6 melts of about 97 atoms (starting temperature 2800 to 3300 K) at 61 to 73 K/ps, with its pressure corrected to DFT's, to 45% of their starting temperature, and then to 300 K in a few ps. VASP, in r²SCAN+rVV10 without spin, then relaxed each glass's atoms and volume at 0 K. Springs kept the hot anions from pairing. So fast a quench leaves more disorder than a real glass has, and the composition may really crystallise or unmix.", "cell": "Number 4 of 6. One cell's values scatter about the glass's.", "atoms_in_the_cell": {"Ga": 7, "In": 15, "O": 54, "Zn": 21}, "structure": {"method": "A learned potential's quench, last relaxed in r²SCAN+rVV10 by our DFT code.", "cubic_cell_side_angstrom": 10.624, "positions_angstrom": {"Ga": [[7.3, 2.48, 4.88], [6.19, 4.92, 9.52], [6.11, 5.64, 6.13], [1.39, 1.91, 1.39], [1.15, 2.36, 6.43], [8.78, 8.04, 6.5], [7.91, 2.87, 8.06]], "In": [[4.96, 2.08, 2.23], [6.88, 7.86, 4.15], [2.02, 0.7, 4.12], [8.26, 10.3, 2.59], [0.98, 5.09, 2.92], [0.9, 8.6, 7.42], [2.98, 7.68, 3.71], [5.18, 9.33, 1.24], [1.18, 3.96, 9.03], [8.17, 7.08, 1.26], [0.69, 6.92, 0.49], [9.02, 6.17, 8.87], [9.59, 5.13, 5.82], [2.4, 5.56, 6.16], [8.39, 9.46, 9.63]], "O": [[4.0, 1.71, 8.47], [3.35, 9.97, 0.53], [8.43, 1.07, 4.05], [7.7, 5.47, 10.39], [2.79, 1.85, 5.74], [7.73, 9.39, 5.69], [2.85, 4.88, 8.28], [1.22, 8.15, 2.4], [7.94, 3.23, 1.73], [10.2, 6.87, 7.27], [7.56, 1.78, 6.6], [1.0, 0.6, 0.04], [6.72, 10.49, 8.84], [4.68, 4.12, 2.29], [4.41, 7.64, 2.23], [5.68, 1.76, 4.14], [6.19, 3.19, 8.87], [5.0, 10.09, 6.29], [1.76, 7.59, 9.41], [8.9, 3.64, 4.47], [2.84, 5.52, 4.05], [5.26, 7.14, 5.29], [10.33, 8.93, 5.58], [8.61, 4.48, 7.56], [4.34, 8.05, 8.54], [0.57, 0.52, 2.63], [2.92, 1.81, 2.52], [6.7, 8.32, 0.18], [4.7, 5.46, 10.48], [2.11, 5.65, 1.27], [8.7, 0.09, 0.68], [2.46, 7.65, 6.08], [2.26, 2.94, 10.61], [7.91, 7.92, 8.18], [2.27, 10.12, 7.97], [9.53, 7.8, 10.42], [0.84, 4.18, 6.49], [8.71, 8.33, 3.0], [5.87, 0.99, 0.77], [9.84, 5.86, 1.87], [10.46, 5.07, 10.0], [6.26, 9.65, 3.05], [6.88, 6.24, 2.67], [7.92, 6.56, 5.6], [0.26, 6.15, 4.54], [6.45, 4.27, 4.81], [3.32, 9.74, 4.02], [8.87, 2.24, 9.49], [0.3, 3.23, 2.18], [4.34, 4.57, 6.17], [0.19, 1.36, 5.26], [0.96, 2.08, 8.22], [9.87, 9.97, 8.14], [6.05, 5.9, 7.97]], "Zn": [[3.57, 0.53, 6.94], [9.37, 0.04, 5.6], [4.29, 3.48, 7.74], [2.41, 1.15, 9.43], [4.48, 4.3, 4.24], [3.43, 6.45, 9.25], [10.45, 7.93, 3.85], [4.27, 8.29, 6.58], [6.15, 7.81, 8.87], [3.34, 4.29, 0.79], [9.34, 4.22, 0.82], [6.79, 10.53, 6.95], [5.17, 5.99, 1.74], [10.28, 0.91, 9.2], [1.53, 9.82, 1.43], [9.95, 2.21, 3.54], [3.02, 9.14, 9.48], [5.11, 10.51, 4.41], [7.81, 1.8, 0.48], [7.68, 4.55, 3.16], [5.58, 1.25, 9.46]]}}, "density": {"method": "The volume that VASP's r²SCAN+rVV10 gave after the learned potential's quench.", "known_error": "It was 4% from the measured density (root mean square) in 45 oxide glasses and dense films.", "g_per_cm3": 6.16}, "thermal_conductivity": {"method": "Calculated by the harmonic theory of Allen and Feldman, in r²SCAN+rVV10 without spin, by our plane-wave PAW DFT code. That relaxed the cell's atoms again at its volume, to 0.003 eV/Å, and found its force constants by perturbation theory, at 500 eV and Γ. They were interpolated to 4×4×4 wavevectors, with the long-ranged forces of the Born charges. A mode's diffusivity sums its couplings to the others by the heat flux, and we gave that sum's delta function a Gaussian's standard deviation of 0.98 meV, which is four spacings of the lower half of the modes. The modes have Bose–Einstein statistics, and the structure is frozen at every temperature. Anharmonicity, the long free paths of sound waves, any electrons' heat and a film's interfaces are left out.", "known_error": "It usually reads low, and it failed its check on films. For about 55 bulk oxide glasses at room temperature, it gave a median 0.8 of the measured value, and 0.65 to 1.1 for eight in ten. About a quarter of those were measured as diffusivities, which we multiplied by our own heat capacities. For 19 oxide and nitride films the median was 0.8 too, but that range was 0.5 to 1.6, and it predicted the changes between one laboratory's films no better than assuming none. In–Zn and In–Ga–Zn oxides read 0.45 to 0.75, and no oxide of Hf or Zr could be checked. Other temperatures are nearly unchecked, and the cold values can be much lower still, as Si₃N₄'s was at 100 K.", "at_300_k_w_per_m_k": 0.793, "along_x_y_and_z_at_300_k_w_per_m_k": [0.763, 0.809, 0.807], "by_temperature_w_per_m_k": {"100 K": 0.47, "150 K": 0.604, "200 K": 0.693, "250 K": 0.752, "300 K": 0.793, "400 K": 0.841, "500 K": 0.866, "600 K": 0.881}}, "dielectric_response": {"method": "Perturbation theory in r²SCAN+rVV10 by our DFT code, on a shifted 2×2×2 mesh, with the ions' part from the harmonic modes at Γ. One soft mode can dominate that part in a cell.", "known_error": "These weren't themselves checked against measurements. In 356 oxide cells both constants were a median 2% above those of a method in VASP, whose static constant erred by about 25% against measured oxides. That one was 1.6 to 1.8 times too high for five of nine films with much La or Zr, and only 0.4 to 0.6 of the four highest measured constants, those of Nb₂O₅, SrTa₂O₆, LaLuO₃ and a bismuth borate.", "electronic_dielectric_constant": 4.37, "static_dielectric_constant": 15.5, "mean_born_charges_e": {"Ga": 2.95, "In": 3.21, "O": -2.11, "Zn": 2.14}}, "run_times": ["r²SCAN+rVV10 relaxation, perturbation theory with a field and Allen–Feldman sums in our DFT code (97 atoms): 543 s on 16 vCPUs (AMD EPYC)."]}